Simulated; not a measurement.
{"formula": "CrSBr", "space_group": "Pmmn", "property": "effective masses", "method": {"name": "r²SCAN+rVV10 without spin–orbit coupling or phonons, as the bare bands' conductivity masses, averaged over each edge's carriers at 300 K", "program": "The DFT code and BoltzTraP2 26.3.1", "known_error": "We have no test on magnets, whose masses depend strongly on the functional."}, "notes": ["The layers lie in the ab plane.", "A carrier's mass is the harmonic mean over directions.", "The distance to the next band is the least at one k-point, among the states within 0.1 eV of the edge.", "A density-of-states mass is that of one band with both spins which would hold as many carriers.", "The moments are held in their order, which a real crystal may have lost at 300 K. Another order, even of nearly the same energy, can halve or double a heavy mass.", "Coordinates of k are in the reciprocal axes of the conventional cell.", "The remaining notes are on the crystal's structure and ground state.", "Without a U, the gap in r²SCAN+rVV10 of a compound with moments on an open d shell can be several times too narrow.", "r²SCAN+rVV10 can choose the wrong magnetic order, or give one to a crystal that really has none."], "caution": "Some of these results are doubtful; see the notes after them.", "values": {"electron_mass_mₑ": 0.67, "electron_masses_by_direction_mₑ": {"along b": 0.23, "along a": 6.8, "along c": 33}, "electron_mass_within_layers_mₑ": 0.45, "electron_density_of_states_mass_mₑ": 3.5, "effective_density_of_conduction_states_at_300_K_per_cm3": 1.6e+20, "conduction_bottom_at": "zone-boundary point k = (0.5, 0, 0)", "distance_to_the_next_conduction_band_of_its_spin_eV": 0.0, "distance_to_the_conduction_bottom_of_the_other_spin_eV": 1.02, "hole_mass_mₑ": 1.1, "hole_masses_by_direction_mₑ": {"along b": 0.5, "along a": 2.4, "along c": 2.4}, "hole_mass_within_layers_mₑ": 0.83, "hole_density_of_states_mass_mₑ": 0.87, "effective_density_of_valence_states_at_300_K_per_cm3": 2e+19, "valence_top_at": "zone-boundary point k = (0, 0, 0.5)", "distance_to_the_next_valence_band_of_its_spin_eV": 0.33, "distance_to_the_valence_top_of_the_other_spin_eV": 0.43}, "structure": {"origin_choice": 2, "cell": {"a": 3.527, "b": 4.744, "c": 7.961}, "sites": [["Cr", "2a", 0.25, 0.25, 0.1268], ["S", "2b", 0.25, 0.75, 0.0757], ["Br", "2b", 0.25, 0.75, 0.6498]], "relaxed_in": "r²SCAN+rVV10", "starting_structure": "a calculated one from the Materials Project"}, "ground_state": {"method": "r²SCAN+rVV10", "program": "dft", "energy_above_hull_meV_per_atom": 0, "magnetic_order": "ferromagnetic", "kind_of_order_is_decided_in_this_method": false}, "notes_on_the_results": {"notes": ["Two bands of one spin meet at the conduction bottom.", "HSE06 puts the conduction bottom at Γ, so the electrons' masses may differ from these.", "HSE06 puts the valence top at Γ, so the holes' masses may differ from these.", "The gap of these bands, 0.90 eV, is well under HSE06's, 1.78, but HSE06 can overstate the gaps of such compounds, so either may be the nearer.", "The remaining notes are on the crystal's structure and ground state.", "The magnetic order is undecided, since the lowest states are too close to rank with confidence.", "The gap depends on the order: in r²SCAN+rVV10 and on the same k-points, another state, with opposed spins and no net moment, has a gap that is 0.17 eV wider."]}, "run_times": {"this_property": ["r²SCAN+rVV10 single point with band energies, 6 runs (6 atoms, 288 k-points, spin-polarised): from 8 s (bands at 320 k-points) to 12 s (bands at 254 k-points) on 16 vCPUs (AMD EPYC), summing to 61 s.", "r²SCAN+rVV10 single point with band energies (6 atoms, 288 k-points, bands at 1 k-point, spin-polarised): 14 s on 4 vCPUs (AMD EPYC).", "BoltzTraP2, band interpolation and Boltzmann transport (6 atoms, 6 bands, 764 irreducible k-points): 51 s on 4 vCPUs (AMD EPYC).", "Together these used 21 vCPU-minutes."]}}